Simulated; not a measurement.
{"material": "amorphous SiO₂/largely crystalline HfO₂ with an oxide layer of 50% Sn and 50% Ti, at 10.9×10¹⁴ cations/cm²", "family": "thinner and thicker dipole layers between amorphous silica and largely crystalline hafnia", "design": {"dopant": "Ti", "codopant": "Sn", "share": 50, "cations": 12}, "added_cations_1e14_per_cm2": {"Sn": 5.44, "Ti": 5.44}, "method": "Learned potentials made this structure. NEP89 quenched the two films, and PET-MAD relaxed them, and then, with every mass set to 25 u, melted the middle of the stack at 5000 K, held it at 3200 K for 4.5 ps, cooled it to 1400 K in 9 ps and then to 100 K, and relaxed it. r²SCAN at 500 eV (PAW, Γ point, dipole correction) then relaxed it for up to 12 steps, towards 0.12 eV/Å. Atoms tagged 0 stayed where the potentials put them, and those tagged 2 moved as one body. The undoped stacks' and crystalline oxides' values were calculated beforehand in the DFT code, with the same PAW files. A threshold shift is the vacuum step of a blank, which is the same stack with a layer of HfO₂, less this stack's. The blank's layer has as many cations as this one. What HSE06 adds to the blank is taken from a blank with eight. No cell was tested for whether bonds still join the silica to the hafnia.", "check_against_measurements": "At this dose the method failed its check. With La, Al and Y, mean shifts from the blank were 0.37 V off, where predicting no shift gives 0.29, though the three came out in the measured order. From the stack with no layer, which wasn't the check's zero, they were 0.20 V off. The measured values were interpolated or scaled from other doses, and the other elements and quantities are unchecked at this one. No measured shift was compared for Sn. Measured with Ti alone, in other stacks: about +0.25 V for 1 nm of its oxide (Maeng et al., Applied Physics Letters 96, 082905, 2010).", "limits": "There is no silicon channel, gate metal or fixed charge, and the layer was put at the interface by hand. The potentials have no explicit long-range electrostatics. PET-MAD's energies favour large dipoles more than r²SCAN's do, so it probably exaggerates differences between layers. The slab's free faces can set its gap. The melt's height is fixed by an assumed volume for each oxide, which the added thickness mostly repeats.", "note": "This is one small glass. Its step scatters from glass to glass by 0.6 to 1.2 V, depending on the layer, so only the mean of many is a prediction. A state's shares are as the DFT code divides it among the atoms, and another division would give other shares.", "zero_of_the_shifts": "The blank only adds HfO₂ to HfO₂, which should shift nothing, yet its vacuum step lies 0.41 ± 0.05 V from that of the stack with no layer, for an unknown cause. So the zero of these shifts is unsure by about that much, and those from the blank were mostly more negative than the measured ones. This layer's mean shift is negative from the blank and positive from the stack with no layer, so the calculation doesn't show which way it moves a threshold.", "threshold_shift_of_all_cells_V": {"mean": -0.137, "standard_error": 0.065, "cells": 120, "mean_from_the_stack_with_no_layer": 0.294}, "r2SCAN": {"vacuum_step_hafnia_less_silica_eV": -0.864, "slab_gap_eV": 2.38, "highest_filled_state_shares": {"O": 0.96, "Si": 0.0, "Hf": 0.04, "Ti": 0.0, "Sn": 0.0}, "lowest_empty_state_shares": {"O": 0.37, "Si": 0.01, "Hf": 0.01, "Ti": 0.42, "Sn": 0.19}, "threshold_shift_V": -0.94, "largest_force_left_eV_per_angstrom": 0.452, "dopants": {"Sn": {"effective_coordination_number": 5.27, "oxygen_bond_angstrom": 2.048, "share_of_its_oxygens_on_Si": 0.27, "share_of_its_oxygens_on_Hf": 0.42}, "Ti": {"effective_coordination_number": 4.43, "oxygen_bond_angstrom": 1.876, "share_of_its_oxygens_on_Si": 0.14, "share_of_its_oxygens_on_Hf": 0.59}}, "Si_O_Si_bridges": 45, "oxygens_on_one_Si": 7, "O_O_bonds": 0}, "structure_from_the_learned_potentials": {"cell_angstrom": [10.5, 10.5, 30.0], "elements": "O O Si O O O O Si O O O Si O O O Si O Si Si O O O O O O O Si O Si Si O O O Si O O Si O Si O Si O O O O Si O O Si O Si O O O O Si O O Si O O Si Si O O Si Si O Si Si O O O O Hf O O O O O O O O O Hf Hf O Hf Hf O O Hf O Hf O O O Hf O Hf Hf O O O O O O Hf Hf O O O Hf Hf O O Hf O Hf O O Hf O O O Hf O O O O Hf Hf O Hf O O O Hf O O O O Hf Hf O Ti Sn O O O Sn O O O O O O O O Ti O O Sn Sn Ti O Sn Ti Sn O O O O O O Ti O O O Ti", "tags": "100010011000011001001011001001101010111110011001111100111000010011110011221211122212221211122112112121212221221112121211222212211112221121112121111111111111111111111111111111111111", "positions_angstrom": [[6.463, 9.042, 9.698], [10.329, 9.98, 5.268], [3.38, 1.358, 5.971], [6.757, 5.049, 8.165], [0.773, 9.357, 9.714], [6.169, 8.656, 5.467], [4.841, 9.188, 7.65], [6.684, 8.008, 13.552], [7.83, 4.058, 12.812], [3.032, 5.545, 5.042], [8.821, 7.913, 5.344], [7.364, 7.682, 6.011], [7.902, 3.769, 6.196], [8.547, 7.608, 10.157], [3.399, 1.625, 10.259], [0.332, 0.782, 6.086], [10.494, 8.426, 7.376], [4.305, 2.017, 8.928], [10.331, 9.633, 8.465], [9.469, 2.91, 8.192], [0.283, 10.354, 18.886], [4.723, 3.605, 8.792], [5.318, 5.696, 10.42], [5.555, 0.95, 8.982], [10.488, 4.592, 6.488], [1.016, 7.548, 5.077], [10.316, 3.433, 9.494], [3.54, 8.05, 5.705], [9.413, 3.357, 6.631], [5.104, 5.688, 12.056], [9.91, 2.763, 12.718], [0.295, 0.471, 7.69], [0.557, 2.224, 10.314], [10.304, 8.426, 5.746], [3.674, 6.119, 12.668], [1.853, 0.997, 5.65], [0.633, 9.505, 11.304], [0.012, 8.163, 11.908], [3.413, 0.245, 11.162], [9.148, 1.338, 16.7], [0.34, 1.754, 11.857], [9.912, 2.078, 5.764], [6.963, 6.157, 5.707], [6.81, 3.525, 10.371], [0.892, 4.537, 8.956], [3.625, 4.202, 5.809], [1.872, 6.428, 7.208], [3.954, 6.599, 16.405], [7.815, 8.508, 9.041], [4.082, 9.646, 10.198], [5.912, 4.513, 9.44], [10.224, 0.26, 11.787], [3.558, 1.579, 7.578], [3.666, 2.724, 5.119], [6.602, 1.707, 12.295], [5.233, 9.847, 9.074], [4.025, 0.632, 12.629], [4.324, 0.111, 5.504], [2.386, 6.914, 5.724], [5.187, 4.408, 6.176], [7.48, 7.823, 7.61], [8.998, 7.553, 11.725], [4.714, 9.126, 6.048], [2.556, 3.998, 7.032], [2.12, 9.929, 11.78], [9.4, 4.455, 12.247], [6.656, 3.253, 11.96], [1.672, 1.853, 12.825], [6.7, 4.818, 6.553], [1.29, 4.928, 7.444], [9.009, 6.04, 12.094], [8.776, 9.799, 8.832], [6.427, 5.693, 24.893], [1.177, 8.447, 23.132], [4.802, 0.369, 20.693], [1.168, 5.719, 22.941], [4.536, 3.667, 16.942], [4.82, 9.454, 19.16], [7.128, 5.343, 16.779], [4.681, 8.449, 23.121], [4.679, 0.474, 22.936], [6.427, 0.443, 24.888], [5.291, 5.061, 14.986], [2.924, 5.694, 24.887], [9.93, 9.567, 23.43], [8.175, 1.73, 24.526], [2.956, 4.661, 21.353], [8.176, 6.979, 24.523], [1.514, 6.48, 20.864], [8.09, 9.791, 19.612], [6.985, 2.138, 17.762], [4.677, 1.732, 24.519], [4.676, 3.198, 23.13], [6.567, 8.401, 19.588], [1.72, 1.964, 20.313], [9.927, 8.132, 24.958], [6.493, 6.862, 20.8], [8.27, 5.662, 20.663], [6.425, 8.134, 24.945], [4.629, 5.656, 20.84], [4.676, 6.984, 24.514], [7.349, 0.424, 14.884], [6.424, 2.884, 24.954], [9.851, 9.773, 21.345], [1.173, 3.195, 23.13], [9.924, 5.69, 24.893], [8.183, 8.444, 23.132], [9.793, 8.553, 19.58], [9.922, 4.314, 23.423], [9.923, 2.882, 24.95], [6.498, 4.346, 21.253], [9.74, 4.368, 21.347], [6.405, 3.14, 19.544], [2.923, 4.315, 23.423], [9.772, 6.991, 20.909], [2.93, 8.134, 24.944], [4.368, 8.738, 17.23], [9.93, 0.442, 24.902], [1.196, 0.122, 20.737], [3.418, 7.08, 20.463], [2.924, 2.883, 24.95], [2.93, 9.566, 23.419], [8.182, 0.468, 22.945], [4.678, 5.719, 22.937], [1.022, 5.208, 19.499], [1.175, 1.73, 24.522], [2.931, 0.442, 24.887], [0.029, 2.837, 18.086], [4.726, 1.866, 19.238], [6.272, 9.616, 21.31], [0.682, 0.977, 17.28], [6.427, 4.315, 23.424], [8.173, 3.191, 23.13], [1.174, 6.981, 24.522], [9.48, 1.769, 20.561], [8.208, 4.145, 19.08], [8.174, 5.718, 22.941], [0.379, 3.36, 19.98], [0.198, 4.856, 13.274], [3.036, 10.072, 21.278], [1.172, 0.472, 22.941], [0.411, 9.79, 16.144], [6.433, 9.567, 23.419], [8.679, 3.26, 17.16], [10.265, 3.972, 15.702], [7.077, 4.777, 14.693], [10.39, 5.886, 15.026], [5.352, 4.101, 12.457], [2.688, 0.952, 17.369], [1.642, 6.849, 14.865], [3.4, 5.774, 14.612], [9.456, 4.15, 10.636], [2.373, 4.074, 14.613], [5.847, 7.491, 17.822], [1.225, 1.62, 15.262], [5.64, 9.182, 13.196], [4.428, 1.463, 14.983], [5.5, 10.462, 16.874], [8.093, 9.25, 17.108], [8.266, 0.609, 20.987], [7.605, 3.286, 15.367], [10.069, 7.185, 16.529], [2.7, 0.65, 14.283], [4.48, 1.71, 17.179], [1.474, 8.43, 16.13], [6.664, 7.865, 15.168], [7.934, 7.292, 16.685], [0.862, 3.206, 14.3], [5.814, 0.579, 13.696], [1.194, 8.395, 20.156], [5.271, 4.881, 19.015], [2.944, 9.352, 15.18], [8.442, 6.061, 14.76], [8.085, 8.37, 12.785], [2.436, 8.436, 17.614], [5.22, 5.323, 17.125], [6.233, 6.578, 12.832], [8.291, 7.194, 18.845], [6.654, 1.601, 20.838], [7.522, 0.366, 16.64]]}, "structure_after_r2SCAN": {"cell_angstrom": [10.5, 10.5, 30.0], "elements": "O O Si O O O O Si O O O Si O O O Si O Si Si O O O O O O O Si O Si Si O O O Si O O Si O Si O Si O O O O Si O O Si O Si O O O O Si O O Si O O Si Si O O Si Si O Si Si O O O O Hf O O O O O O O O O Hf Hf O Hf Hf O O Hf O Hf O O O Hf O Hf Hf O O O O O O Hf Hf O O O Hf Hf O O Hf O Hf O O Hf O O O Hf O O O O Hf Hf O Hf O O O Hf O O O O Hf Hf O Ti Sn O O O Sn O O O O O O O O Ti O O Sn Sn Ti O Sn Ti Sn O O O O O O Ti O O O Ti", "tags": "100010011000011001001011001001101010111110011001111100111000010011110011221211122212221211122112112121212221221112121211222212211112221121112121111111111111111111111111111111111111", "positions_angstrom": [[6.453, 9.061, 9.692], [10.329, 9.98, 5.268], [3.38, 1.358, 5.971], [6.757, 5.049, 8.165], [0.71, 9.283, 9.73], [6.169, 8.656, 5.467], [4.841, 9.188, 7.65], [6.511, 7.843, 13.548], [7.835, 4.047, 12.735], [3.032, 5.545, 5.042], [8.821, 7.913, 5.344], [7.364, 7.682, 6.011], [7.902, 3.769, 6.196], [8.494, 7.648, 10.238], [3.358, 1.66, 10.2], [0.332, 0.782, 6.086], [10.494, 8.426, 7.376], [4.304, 2.026, 8.915], [10.331, 9.633, 8.465], [9.469, 2.91, 8.192], [0.572, 9.601, 18.571], [4.723, 3.605, 8.792], [5.266, 5.629, 10.406], [5.56, 0.967, 8.978], [10.488, 4.592, 6.488], [1.016, 7.548, 5.077], [10.32, 3.455, 9.476], [3.54, 8.05, 5.705], [9.413, 3.357, 6.631], [5.056, 5.507, 12.029], [9.908, 2.761, 12.646], [0.295, 0.471, 7.69], [0.561, 2.232, 10.25], [10.304, 8.426, 5.746], [3.638, 5.802, 12.756], [1.853, 0.997, 5.65], [0.598, 9.534, 11.312], [-0.056, 8.247, 12.002], [3.397, 0.291, 11.114], [9.173, 0.758, 16.67], [0.364, 1.765, 11.784], [9.912, 2.078, 5.764], [6.963, 6.157, 5.707], [6.87, 3.495, 10.297], [0.899, 4.554, 8.953], [3.625, 4.202, 5.809], [1.872, 6.428, 7.208], [4.101, 6.021, 16.408], [7.806, 8.51, 9.054], [4.061, 9.675, 10.162], [5.92, 4.489, 9.425], [10.186, 0.303, 11.743], [3.558, 1.579, 7.578], [3.666, 2.724, 5.119], [6.769, 1.621, 12.229], [5.228, 9.864, 9.065], [4.083, 0.742, 12.513], [4.324, 0.111, 5.504], [2.386, 6.914, 5.724], [5.187, 4.408, 6.176], [7.48, 7.823, 7.61], [8.959, 7.568, 11.807], [4.714, 9.126, 6.048], [2.556, 3.998, 7.032], [2.082, 10.024, 11.676], [9.424, 4.464, 12.239], [6.712, 3.162, 11.87], [1.7, 1.947, 12.72], [6.7, 4.818, 6.553], [1.29, 4.928, 7.444], [9.088, 6.048, 12.131], [8.768, 9.792, 8.812], [6.788, 4.927, 24.678], [1.538, 7.681, 22.917], [5.133, -0.346, 20.473], [1.53, 4.954, 22.726], [4.319, 3.274, 16.869], [5.312, 8.85, 18.907], [7.308, 4.668, 16.694], [5.042, 7.683, 22.906], [5.04, -0.292, 22.721], [6.788, -0.323, 24.673], [5.465, 4.527, 14.902], [3.286, 4.929, 24.672], [10.291, 8.801, 23.215], [8.536, 0.964, 24.31], [3.293, 3.893, 21.134], [8.537, 6.213, 24.308], [1.825, 5.733, 20.65], [8.512, 8.968, 19.424], [6.969, 1.707, 17.423], [5.038, 0.966, 24.304], [5.037, 2.432, 22.915], [6.908, 7.682, 19.534], [2.031, 1.125, 19.853], [10.288, 7.366, 24.742], [6.789, 6.122, 20.735], [8.589, 4.95, 20.516], [6.786, 7.368, 24.73], [4.937, 4.961, 20.675], [5.038, 6.218, 24.299], [7.385, 0.026, 14.704], [6.786, 2.118, 24.739], [10.243, 9.003, 21.121], [1.534, 2.429, 22.915], [10.285, 4.924, 24.678], [8.544, 7.678, 22.917], [10.172, 7.717, 19.146], [10.283, 3.548, 23.208], [10.284, 2.116, 24.735], [6.813, 3.586, 21.079], [10.122, 3.635, 21.11], [6.659, 2.436, 19.4], [3.284, 3.549, 23.208], [10.16, 6.233, 20.61], [3.291, 7.368, 24.729], [5.034, 8.182, 16.921], [10.291, -0.324, 24.687], [1.529, -0.702, 20.45], [3.728, 6.389, 20.338], [3.285, 2.117, 24.735], [3.291, 8.801, 23.204], [8.543, -0.298, 22.73], [5.039, 4.953, 22.722], [1.441, 4.47, 19.241], [1.536, 0.965, 24.307], [3.292, -0.323, 24.672], [0.189, 2.254, 17.89], [4.902, 1.223, 19.08], [6.62, 8.902, 21.133], [0.704, 0.398, 17.066], [6.788, 3.55, 23.209], [8.534, 2.425, 22.915], [1.535, 6.215, 24.306], [9.856, 1.018, 20.339], [8.42, 3.457, 18.922], [8.535, 4.952, 22.726], [0.778, 2.645, 19.748], [0.132, 4.792, 13.417], [3.386, 9.326, 21.033], [1.533, -0.294, 22.726], [0.546, 9.269, 15.83], [6.794, 8.801, 23.204], [8.84, 2.771, 17.002], [10.29, 3.861, 15.808], [7.262, 4.363, 14.709], [10.468, 5.784, 15.209], [5.347, 3.913, 12.324], [2.683, 0.804, 16.592], [1.802, 6.539, 14.92], [3.51, 5.247, 14.652], [9.489, 4.194, 10.624], [2.39, 3.639, 14.647], [6.092, 6.654, 17.801], [0.832, 1.376, 15.02], [5.54, 9.053, 13.12], [4.644, 1.417, 14.861], [5.516, 10.126, 16.588], [7.692, 8.679, 17.01], [8.691, -0.176, 20.767], [7.894, 2.809, 15.102], [10.032, 6.799, 16.887], [2.758, 0.93, 14.278], [4.556, 1.328, 17.044], [2.028, 8.411, 15.458], [6.285, 7.544, 15.162], [7.95, 6.697, 16.72], [0.716, 3.047, 14.268], [5.85, 0.451, 13.52], [1.55, 7.641, 19.797], [5.541, 4.152, 18.878], [2.844, 9.464, 14.276], [8.482, 5.952, 14.859], [7.989, 8.224, 12.935], [3.104, 8.452, 16.893], [5.329, 4.727, 17.071], [6.146, 6.451, 12.762], [8.461, 6.428, 18.798], [7.026, 0.798, 20.491], [7.499, -0.081, 16.447]]}, "run_times": ["melt and quench of 2 cells with the learned potential PET-MAD, 64 runs (180 atoms): 2,502 to 6,397 s each on 4 vCPUs (AMD EPYC, Intel Xeon).", "r²SCAN relaxation, 127 runs (180 atoms): 124 to 801 s each on 16 vCPUs (AMD EPYC, Intel Xeon).", "HSE06 single point, 4 runs (180 atoms): 538 to 1,555 s each on 16 vCPUs (AMD EPYC, Intel Xeon)."]}